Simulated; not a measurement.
{"formula": "Mn2Pd7Au2", "space_group": "Imm2", "property": "relaxed structure and formation energy", "method": {"name": "r²SCAN", "program": "dft", "known_error": "On magnetic metals in our tests, it missed measured formation enthalpies by 0.08 eV per atom and volumes by 2% on average. Its competing phases and elements may have used any of our builds. Put on one zero, their energies agreed within 0.13 meV per atom in nine of ten, but about one magnetic run in fifty ended in another state."}, "notes": ["A learned potential took the relaxation's first steps, and DFT finished it. No distortion of lower symmetry was looked for, except any that an order of spins or orbitals brings, so the crystal may be unstable against one.", "The values with spin–orbit coupling rest on a further run, with no atom moved and the spins started along c. All the others leave it out.", "The hull is built from a list of measured and predicted phases of these elements, in the same method. Most of those were relaxed by a learned potential and then loosely by DFT, which in a few left the potential's cell as it was.", "In our tests the cohesive energies of 22 transition metals missed by 0.4 eV per atom on average, and a compound carries its elements' errors in proportion.", "The states at the Fermi level are averaged over about 0.1 eV.", "A label such as Pd1 counts that element's sites, in the structure's order.", "The formation energy is relative to antiferromagnetic δ-Mn (lower in r²SCAN than its usual form), fcc Pd (ferromagnetic in r²SCAN, unlike the real metal; the moments lower that metal by about 10 meV per Pd atom) and fcc Au.", "Our list of phases has no other structure of this formula, so none was compared.", "r²SCAN can give a metal moments that are too large, or that the real one lacks, and can choose the wrong order."], "values": {"formation_energy_eV_per_atom": -0.223, "energy_above_hull_meV_per_atom": 87, "cohesive_energy_eV_per_atom": 4.04, "band_gap_eV": 0.0, "states_at_fermi_level_per_eV_per_atom": 0.33, "unenhanced_sommerfeld_coefficient_mJ_per_K2_per_mol_of_atoms": 0.77, "density_g_per_cm3": 11.91, "volume_Å3_per_atom": 15.83, "magnetic_order": "antiferromagnetic", "kind_of_order_is_decided_in_this_method": true, "net_moment_μB_per_formula_unit": 0.0, "formation_energy_with_spin_orbit_eV_per_atom": -0.224, "band_gap_with_spin_orbit_eV": 0.0, "states_at_fermi_level_with_spin_orbit_per_eV_per_atom": 0.33, "dimensions_of_bonding": 3, "is_polar": true, "nearest_neighbours_Å": {"Mn–Pd": 2.6, "Pd–Au": 2.71, "Pd–Pd": 2.73}, "neighbours": {"Mn": "9 Pd at 2.60 to 2.75 Å and 1 Au at 2.76 Å", "Pd1": "3 Au (1 at 2.72 and 2 at 2.94 Å), 2 Mn at 2.74 Å and 6 Pd (2 at 2.79 and 4 at 2.83 Å)", "Pd2": "7 Pd at 2.73 to 2.88 Å, 2 Mn at 2.75 Å and 3 Au (2 at 2.79 and 1 at 2.81 Å) [cuboctahedron]", "Pd3": "3 Mn (2 at 2.60 and 1 at 2.64 Å), 1 Au at 2.71 Å and 8 Pd at 2.73 to 3.10 Å", "Pd4": "3 Mn (1 at 2.62 and 2 at 2.63 Å), 6 Pd at 2.73 to 3.10 Å and 3 Au (1 at 2.75 and 2 at 2.81 Å)", "Au1": "7 Pd (1 at 2.72 and 6 at 2.81 Å), 2 Mn at 2.76 Å and 2 Au at 3.00 Å", "Au2": "10 Pd at 2.71 to 2.94 Å and 2 Au at 3.00 Å [cuboctahedron]"}, "lowest_mixture_of_other_formulas": [{"formula": "MnPd5Au2", "space_group": "Pbam", "share_of_atoms": 0.364, "formation_energy_eV_per_atom": -0.249, "structure_is_by_analogy": true}, {"formula": "MnPd2Au", "space_group": "P4/mmm", "share_of_atoms": 0.364, "formation_energy_eV_per_atom": -0.409, "structure_is_from": "Alexandria"}, {"formula": "MnPd5", "space_group": "Cmmm", "share_of_atoms": 0.273, "formation_energy_eV_per_atom": -0.261, "structure_is_by_analogy": true}], "energy_above_that_mixture_meV_per_atom": 87}, "structure": {"cell": {"a": 4.179, "b": 12.03, "c": 6.929}, "sites": [["Mn", "4d", 0, 0.1984, 0], ["Pd", "2a", 0, 0, 0.193], ["Pd", "4d", 0, 0.1534, 0.4943], ["Pd", "4d", 0, 0.3419, 0.7125], ["Pd", "4d", 0, 0.3441, 0.2812], ["Au", "2a", 0, 0, 0.8006], ["Au", "2b", 0, 0.5, 0.9905]], "relaxed_in": "r²SCAN", "before_relaxation": {"source": "a calculated one from the Alexandria database", "space_group": "Imm2", "cell": {"a": 4.176, "b": 12.148, "c": 7.03}, "sites": [["Mn", "4d", 0, 0.1975, 0], ["Pd", "2a", 0, 0, 0.1944], ["Pd", "4d", 0, 0.1543, 0.4953], ["Pd", "4d", 0, 0.3413, 0.7137], ["Pd", "4d", 0, 0.3422, 0.2799], ["Au", "2a", 0, 0, 0.8022], ["Au", "2b", 0, 0.5, 0.9917]]}}, "run_times": {"relaxation_and_ground_state": ["The learned potential PET-OMat, first guess at the structure, which DFT may not use (11 atoms): 9 s on 4 vCPUs (Intel Xeon).", "r²SCAN single point, 2 runs (11 atoms, spin-polarised): 21 s (48 k-points) and 55 s (240 k-points, light settings) on 4 vCPUs (Intel Xeon).", "r²SCAN single point, 12 runs (spin-polarised): from 9 s (11 atoms, 288 k-points, light settings) to 81 s (22 atoms, 180 k-points, light settings) on 16 vCPUs, summing to 9.6 min.", "r²SCAN relaxation, 2 runs (11 atoms, spin-polarised): 21 s (243 k-points, 5 steps) and 86 s (480 k-points, 4 steps) on 16 vCPUs.", "r²SCAN single point with band energies (11 atoms, 480 k-points, bands at 372 k-points, spin-polarised): 1.9 min on 16 vCPUs (Intel Xeon).", "r²SCAN single point with density of states (11 atoms, 135 k-points, 1,080-point k-mesh for the density of states, spin-polarised): 70 s on 16 vCPUs (Intel Xeon).", "r²SCAN+SOC single point with density of states (11 atoms, 135 k-points, 1,080-point k-mesh for the density of states): 63 s on 16 vCPUs (AMD EPYC).", "Together these used 4.2 vCPU-hours."]}}